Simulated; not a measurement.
{"title": "A matched pair for the selective deposition of Ru: Ru(tmm)(CO)₃, with Si(nPr)(OMe)₃ as the inhibitor, on Ru(0001) and on HfO₂", "precursor": "Ru(tmm)(CO)₃ [tricarbonyl(trimethylenemethane)ruthenium]", "inhibitor": "Si(nPr)(OMe)₃ [trimethoxy(propyl)silane]", "co-reactant": "H₂ [hydrogen]", "series": ["Selective deposition: each precursor, after Si(nPr)(OMe)₃ [trimethoxy(propyl)silane], on two surfaces. The first is bare Ru(0001), and the second is amorphous HfO₂ with 6.7 OH per nm²", "Selective deposition: Ru(tmm)(CO)₃ [tricarbonyl(trimethylenemethane)ruthenium], after each inhibitor, on two surfaces. The first is bare Ru(0001), and the second is amorphous HfO₂ with 6.7 OH per nm²", "Selective deposition: Ru(tmm)(CO)₃ [tricarbonyl(trimethylenemethane)ruthenium], after Si(nPr)(OMe)₃ [trimethoxy(propyl)silane], on two surfaces. The first is bare Ru(0001), and the second is each member in turn"], "method": "Plane-wave PAW DFT, on periodic slabs. Learned potentials quenched any glass and proposed the poses and paths, and r²SCAN+rVV10 refined the lowest, so it gives the structures, bond lengths and charges. The other functionals' energies are single points on those structures, with hybrids only where the slab has a gap. A lower pose or path may exist, and only a few sorts of first reaction were searched. On a layer those were up to three sorts at what is left of the surface, and one attack on the inhibitor.", "known_errors": "Such calculations failed our test of whether they predict a measured selectivity. A kinetic rule, which we fixed beforehand, turned their energies into a call of growth on one surface, on the other, or with no selectivity. It was right for 22 of 50 published cases (44%), where always saying “no selectivity” is right for 25. Of the 25 selective cases it got 6 and had 3 backwards, and it called 9 of the other 25 selective. Where all the functionals agreed it was right for 19 of 38. On 24 further cases it got 11, as does that same guess. This tests the slabs, the energies and that rule together, and says nothing of any one energy's accuracy. The simpler comparisons of rates that are given here weren't tested themselves, and neither they nor the methods' agreement should be read as a forecast of whether or where a film grows. Each surface is one small, ideal patch, which is taken to stay as it is. A rate is that of the most reactive site that was found, however scarce, so a face with few such sites can seem as reactive as one with many. Steps, grain boundaries, dirt, later reactions, the precursor's decomposition in the gas and the growth of nuclei are left out, so a ratio of first steps' rates isn't a film's selectivity. This method's transition states missed our check against measurements: r²SCAN+rVV10 put 18 of 19, mostly of small molecules on silicon and metals, lower against the gas than experiments do, and was off by 0.38 eV on average (76% of their mean size, or 3.7 decades in a rate at 250 °C), and rev-vdW-DF2 by 0.30 eV (59%). A second check judged r²SCAN+rVV10's mean errors by pass marks that we fixed beforehand. Its measurements are mostly of small molecules, and its desorptions mostly of weakly bound ones, near 200 K. The 55 free-energy barriers to desorption from metals were 22% off, mostly too high, which passes, but is no better than guessing one value for all (rev-vdW-DF2 was 30% off, mostly too low, and misses). Without Au and Ag r²SCAN+rVV10's error is 32%, which would miss. The 31 on bare oxides and graphite were 18% off, which passes (rev-vdW-DF2 was 29% off, and misses). The 20 prefactors of desorption were 1.5 decades off, mostly too high, which only just passes, but is no better than guessing one value for all. The 16 free-energy barriers to a first reaction on metals were 26% off, mostly too low, which misses (rev-vdW-DF2 was 26% off, mostly too low, and misses). The 14 free-energy barriers to a layer's decomposition on metals were 51% off, mostly too high, which misses, and is no better than guessing one value for all (rev-vdW-DF2 was 50% off, and misses). The worst was four times too high, in a perfect layer that left its fragments no free site, and 3 more layers gave no value. The 10 chances that a precursor reacts at a collision were 4.2 decades off, too high in 8, which misses, and is no better than guessing one value for all (rev-vdW-DF2 was 4.0 decades off, too high in 8, and misses). About half of those references are our estimates from the dose that saturates a face, whereas the calculation is for its best site. The 12 chances that H₂ or CH₄ reacts at a collision with a metal were 1.6 decades off, too high in 12, which passes (rev-vdW-DF2 was 1.0 decades off, too high in 10, and passes). The 43 full layers' densities were 27% off, which misses. On metals the outcome was right for 42 of 43 molecules that react on heating, and 18 of 27 that leave whole, which misses. Another 5 of its slowest cases hadn't ended. No rate was checked for a precursor of Mo, Ru or Hf, on a native oxide, or for any precursor on a layer.", "definitions": "Energies are electronic ones, in eV, with no zero-point term. A binding energy, a top and a reaction energy count from the surface and the molecule apart, and are negative where they lie lower. A reaction's top is its highest saddle, or what stands in for one, and its products may lie higher still. Its barrier is that top above the whole molecule's bound state, as it's given. No barrier was searched between that state and the gas or a path's start, so the desorption barrier is taken as the binding's size. A reaction's values are those of the site where its path was followed, and its product may lie lower at another. A table of the fastest reaction's rates takes each method's own fastest at each temperature. But on a layer each reaction's way in from the gas was followed too, and gives the top where it's the harder step. A layer's loss counts from the intact layer, with any co-reactant apart. It's that of one of the better-held molecules, so a weaker one may go sooner, and the last ones later. A method that has no value for it is given r²SCAN+rVV10's in the fates. Those and the uptakes are a freshly dosed layer's, before any co-reactant. A star marks what is bound to the surface, and ·H a molecule or ligand that has taken up a hydrogen.", "rates": {"about": "Rates are by transition-state theory, from each named method's energies on r²SCAN+rVV10's structures, with a value for each temperature. The spread is the range of the methods' logarithms. rev-vdW-DF2 and optB88-vdW are close kin, so their agreement shows little. Gases are ideal, with their translation, rigid rotation, symmetry number and spin. Calculated vibrations are r²SCAN+rVV10's harmonic ones, of the whole molecule and of the surface's light atoms that it engages. A small imaginary one counts as real, and any under 50 cm⁻¹ is raised to that. Estimated vibrations come from a rule of ours, which turns a gas's rigid motions into soft vibrations and is fitted to calculated ones, so their prefactors are only typical ones. On 919 calculated states, most of them outside that fit, it misses the free energy's thermal part by 12% on average (about 13-fold in a rate at 280 °C), and by far more with bulky ligands, so it's shifted to match a like calculated state where there is one. For a bulky precursor that is bonded or reacting on an insulator's layer, that shift instead comes from fits of ours to how tightly its structure is held, made on about 4,000 calculated states. With each face left out in turn, they miss those states' thermal part by 5% on average (about threefold in a rate at 250 °C). They're less sure in the most crowded states, and at a top that is no saddle. On a conductor's layer the same fits are used, and are less sure, since they were made on insulators. They're corrected there by half of their mean miss on the clean face, for that precursor or else for others. Every site is taken to cover 0.2 nm², to match the calculated one, to ignore its neighbours and to trap each molecule that strikes it while it's empty. Desorption follows from that by detailed balance. “At once” marks a constant over kT/h, about 10¹³ s⁻¹, where this theory fails and no spread is given. A reaction's rate is how fast an unreacted site is converted for good, if that were its only reaction. A product can fall back until its by-product leaves, or until a further step uses it up, which is assumed to take a second. Only the time that a site spends unreacted is counted, so a rate can exceed that step's. A reaction with no barrier, whose product lies below the bound molecule, is taken straight from the gas, with no wait as that molecule, so its rate is an upper limit. A layer's group that leaves as a molecule counts as lost only once it's in the gas. An H atom that splits off an arriving molecule on a metal is assumed not to return. The rate includes the wait for a molecule, so it can't exceed the collisions, and methods that all reach that limit may still differ on the barrier. Tunnelling, other conformers and a weakly bound molecule's free gliding are left out, so the spread isn't the whole error. These are single steps on an ideal face, and not rates of growth.", "celsius": [150, 250, 350], "pressures_Pa": {"precursor": 10, "inhibitor": 100, "co-reactant": 100}}, "surfaces": {"Ru(0001)": {"is": "bare Ru(0001)", "work_function_eV": {"r²SCAN+rVV10": 5.15}}, "HfO₂": {"is": "amorphous HfO₂ with 6.7 OH per nm²", "note": "This is one patch of 1.2 nm² of one glass, whose sites differ from each other and from other patches'.", "slab's_band_edges_from_the_vacuum_eV": {"r²SCAN+rVV10": {"highest_filled": -5.69, "lowest_empty": -1.4}, "HSE06-D3(BJ)": {"highest_filled": -6.39, "lowest_empty": -1.07}}}}, "precursor_on_the_clean_surfaces": {"Ru(0001)": {"cell": "1.01 nm², 64 atoms before the gas, 3×3 k-points and 540 eV", "doubts": ["Some of these results are doubtful; see the notes after them."], "whole_molecule": {"held_by": "10 bonds between its C and the face's Ru, 3 bonds between its Ru and the face's Ru and 1 bond between its O and the face's Ru", "shortest_distances_Å": {"its C to the face's Ru": 2.0, "its Ru to the face's Ru": 2.66, "its O to the face's Ru": 2.19}, "its_most_stretched_bond": "Ru–C, by 61%", "bader_charge_of_the_bound_molecule_e": -1.39, "binding_energy_eV": {"r²SCAN+rVV10": -4.17, "rev-vdW-DF2": -3.54, "optB88-vdW": -3.2, "spread": "0.97 eV (23%)"}, "vibrations": "calculated", "desorption": {"log10_prefactor_per_second_at_250_C": 18.9, "log10_rate_constant_per_second": {"r²SCAN+rVV10": [-32.3, -22.5, -15.8], "rev-vdW-DF2": [-24.7, -16.3, -10.7], "optB88-vdW": [-20.7, -13.1, -8.0], "spread": [11.6, 9.4, 7.8]}}}, "fastest_reaction_by_r²SCAN+rVV10_at_250_C": {"equation": "Ru(tmm)(CO)₃ → C₇H₅O₃Ru* + H*, by C–H scission", "doubts": ["Its top is the highest structure on the lowest way through all that DFT's search calculated, and may be no true saddle.", "Some of these results are doubtful; see the notes after them."], "sort": "scission of one of its C–H bonds", "lengths_at_its_top_Å": {"C–H, parting": 1.57}, "bader_charge_of_the_gas's_atoms_at_its_end_e": -1.74, "barrier_eV": {"r²SCAN+rVV10": 0.26, "rev-vdW-DF2": 0.26, "optB88-vdW": 0.31, "spread": "0.05 eV (19%)"}, "top_eV": {"r²SCAN+rVV10": -3.91, "rev-vdW-DF2": -3.27, "optB88-vdW": -2.89, "spread": "1.02 eV (26%)"}, "vibrations": "calculated", "log10_prefactor_per_second_at_250_C": 13.1, "notes_on_the_results": {"doubts": ["An approximate top stands in for its transition state, so its rate is rough."]}}, "other_reactions": [{"equation": "Ru(tmm)(CO)₃ → Ru(tmm)(CO)₂* + CO*", "doubts": ["Some of these results are doubtful; see the notes after them."], "notes_on_the_results": {"doubts": ["At 250 °C its product mostly falls back.", "Its top has no imaginary vibration among the atoms that were moved, so it's very flat, or needs more of the face to move.", "Its reaction energy is that of a lower form of the product, to which no way was calculated."]}}], "notes_on_the_results": {"doubts": ["The bound molecule has a bond far longer than in the gas (Ru–C, by 61%), so it's only loosely called whole. Its binding, and the barriers that count from it, are those of a molecule that has already opened or partly come apart."]}}}, "inhibitor_on_the_clean_surfaces": {"Ru(0001)": {"cell": "1.01 nm², 64 atoms before the gas, 3×3 k-points and 540 eV", "whole_molecule": {"held_by": "2 bonds between its O and the face's Ru", "shortest_distances_Å": {"its O to the face's Ru": 2.26}, "bader_charge_of_the_bound_molecule_e": -0.05, "binding_energy_eV": {"r²SCAN+rVV10": -1.86, "rev-vdW-DF2": -1.43, "optB88-vdW": -1.58, "spread": "0.43 eV (23%)"}, "vibrations": "calculated", "desorption": {"log10_prefactor_per_second_at_250_C": 20.2, "log10_rate_constant_per_second": {"r²SCAN+rVV10": [-1.2, 2.9, 5.6], "rev-vdW-DF2": [3.9, 7.0, 9.1], "optB88-vdW": [2.1, 5.6, 7.9], "spread": [5.1, 4.1, 3.5]}}}, "fastest_reaction_by_r²SCAN+rVV10_at_250_C": {"equation": "Si(nPr)(OMe)₃ → C₆H₁₅O₃Si* + H*, by C–H scission", "doubts": ["Some of these results are doubtful; see the notes after them."], "sort": "scission of one of its C–H bonds", "lengths_at_its_top_Å": {"C–H, parting": 1.5}, "bader_charge_of_the_gas's_atoms_at_its_end_e": -0.64, "barrier_eV": {"r²SCAN+rVV10": 0.45, "rev-vdW-DF2": 0.5, "optB88-vdW": 0.65, "spread": "0.20 eV (44%)"}, "top_eV": {"r²SCAN+rVV10": -1.41, "rev-vdW-DF2": -0.93, "optB88-vdW": -0.93, "spread": "0.48 eV (34%)"}, "reaction_energy_eV": {"r²SCAN+rVV10": -2.33, "rev-vdW-DF2": -1.81, "optB88-vdW": -1.79, "spread": "0.54 eV (23%)"}, "vibrations": "calculated and estimated", "log10_prefactor_per_second_at_250_C": 11.0, "notes_on_the_results": {"doubts": ["By r²SCAN+rVV10 at 250 °C its H could return within a second, so its rate holds only if that H is carried off.", "Its reaction energy is that of a lower form of the product, to which no way was calculated."]}}, "log10_rate_of_the_fastest_reaction_per_site_per_second": {"r²SCAN+rVV10": [5.3, 5.3, 5.2], "rev-vdW-DF2": [5.3, 5.1, 4.0], "optB88-vdW": [4.6, 5.0, 4.0], "spread": [0.7, 0.3, 1.2]}, "other_reactions": [{"equation": "Si(nPr)(OMe)₃ → Si(nPr)(OMe)₂* + OMe*", "doubts": ["Some of these results are doubtful; see the notes after them."], "r²SCAN+rVV10": {"reaction_energy_eV": -2.34}, "notes_on_the_results": {"doubts": ["At 250 °C its product mostly falls back.", "Its reaction energy is that of a lower form of the product, to which no way was calculated."]}}]}, "HfO₂": {"cell": "1.19 nm², 105 atoms before the gas, 1×1 k-points and 540 eV", "whole_molecule": {"held_by": "1 bond between its O and the face's Hf and 1 hydrogen bond between its O and the face's H", "shortest_distances_Å": {"its O to the face's Hf": 2.37, "its O to the face's H": 1.99}, "bader_charge_of_the_bound_molecule_e": 0.01, "binding_energy_eV": {"r²SCAN+rVV10": -1.54, "rev-vdW-DF2": -1.2, "optB88-vdW": -1.58, "HSE06-D3(BJ)": -1.63, "ωB97M-V": -1.67, "spread": "0.47 eV (31%)"}, "vibrations": "calculated", "desorption": {"log10_prefactor_per_second_at_250_C": 20.7, "log10_rate_constant_per_second": {"r²SCAN+rVV10": [3.7, 7.0, 9.2], "rev-vdW-DF2": [7.8, 10.3, 12.0], "optB88-vdW": [3.3, 6.7, 8.9], "HSE06-D3(BJ)": [2.7, 6.2, 8.5], "ωB97M-V": [2.2, 5.7, 8.1], "spread": [5.6, 4.6, 3.9]}}}, "fastest_reaction_by_r²SCAN+rVV10_at_250_C": {"equation": "O–H* + Si(nPr)(OMe)₃ → O–Si(nPr)(OMe)₂* + MeOH", "sort": "exchange of its OMe with the face's O–H", "lengths_at_its_top_Å": {"O–H, parting": 1.24, "Si–O, parting": 1.88, "H–O, forming": 1.19, "Si–O, forming": 1.64}, "barrier_eV": {"r²SCAN+rVV10": 0.72, "rev-vdW-DF2": 0.6, "optB88-vdW": 0.81, "HSE06-D3(BJ)": 0.84, "ωB97M-V": 1.0, "spread": "0.40 eV (56%)"}, "top_eV": {"r²SCAN+rVV10": -0.82, "rev-vdW-DF2": -0.6, "optB88-vdW": -0.77, "HSE06-D3(BJ)": -0.79, "ωB97M-V": -0.67, "spread": "0.22 eV (27%)"}, "reaction_energy_with_the_by_product_in_the_gas_eV": {"r²SCAN+rVV10": -0.8, "rev-vdW-DF2": -0.69, "optB88-vdW": -0.84, "HSE06-D3(BJ)": -0.94, "ωB97M-V": -0.83, "spread": "0.25 eV (31%)"}, "the_same_with_the_product_settled_to_a_lower_form_which_the_rates_do_not_use_eV": {"r²SCAN+rVV10": -1.09, "rev-vdW-DF2": -0.87, "optB88-vdW": -1.13, "HSE06-D3(BJ)": -1.22, "ωB97M-V": -1.2, "spread": "0.35 eV (32%)"}, "desorption_barrier_of_the_by_product_eV": {"r²SCAN+rVV10": 1.14, "rev-vdW-DF2": 1.02, "optB88-vdW": 1.12, "HSE06-D3(BJ)": 1.05, "ωB97M-V": 1.12, "spread": "0.12 eV (11%)"}, "vibrations": "calculated", "log10_prefactor_per_second_at_250_C": 10.9}, "log10_rate_of_the_fastest_reaction_per_site_per_second": {"r²SCAN+rVV10": [3.7, 3.3, 2.1], "rev-vdW-DF2": [2.6, 1.2, 0.2], "optB88-vdW": [2.7, 2.8, 1.6], "HSE06-D3(BJ)": [2.3, 3.0, 1.8], "ωB97M-V": [0.4, 1.8, 0.9], "spread": [3.3, 2.1, 1.9]}, "other_reactions": [{"equation": "Si(nPr)(OMe)₃ → Si(nPr)(OMe)₂* + OMe*, with further changes of bonds", "r²SCAN+rVV10": {"reaction_energy_eV": -1.93}, "notes_on_the_results": {"doubts": ["At 250 °C its product mostly falls back.", "Bonds other than its own changed too, and the energies include that.", "A path with a saddle 0.19 eV lower was passed over, for its poorer product or its other stages."]}}]}}, "inhibitor_layers": {"Ru(0001)": {"form": "a layer of SiC₆H₁₅O₃ from Si(nPr)(OMe)₃, held by C–Ru and O–Ru bonds (Si(nPr)(OMe)₃ → SiC₆H₁₅O₃* + ½ H₂)", "molecules_in_the_cell": 3, "molecules_per_nm2": 1.9, "height_Å": 6.3, "bonds_to_the_face": {"C–Ru": {"for_each_molecule": 1.0, "mean_Å": 2.18}, "O–Ru": {"for_each_molecule": 2.0, "mean_Å": 2.29}}, "share_of_the_face_hidden_from_above": 0.91, "widest_opening_from_above_Å": 1.5, "widest_opening_with_one_missing_Å": 5.5, "energy_of_adding_the_first_eV": {"r²SCAN+rVV10": -1.76, "rev-vdW-DF2": -1.34, "optB88-vdW": -1.39, "spread": "0.42 eV (24%)"}, "loss_by_heat": {"equation": "C₆H₁₅O₃Si* → C₆H₁₄O₃Si + H*", "doubts": ["Some of these results are doubtful; see the notes after them."], "top_eV": {"r²SCAN+rVV10": 0.68, "rev-vdW-DF2": 0.66, "optB88-vdW": 0.75, "spread": "0.09 eV (13%)"}, "note": "In r²SCAN+rVV10 its top is crossed far faster than this, and the rate is set by the escape of what leaves.", "reaction_energy_with_the_by_product_adsorbed_eV": {"r²SCAN+rVV10": -0.1, "rev-vdW-DF2": -0.06, "optB88-vdW": 0.03, "spread": "0.13 eV (130%)"}, "reaction_energy_with_the_by_product_in_the_gas_eV": {"r²SCAN+rVV10": 2.07, "rev-vdW-DF2": 1.68, "optB88-vdW": 1.92, "spread": "0.39 eV (19%)"}, "vibrations": "calculated", "log10_rate_per_molecule_per_second": {"r²SCAN+rVV10": [-3.8, 1.1, 4.4], "rev-vdW-DF2": [1.3, 5.2, 7.8], "optB88-vdW": [-0.5, 3.7, 6.5], "spread": [5.1, 4.1, 3.4]}, "notes_on_the_results": {"doubts": ["The layer is crowded, in that its weakest molecule gains 0.7 eV less than a lone one in r²SCAN+rVV10. Any one molecule's loss can relieve that, so a fast loss may only thin the layer.", "Its molecules also rest on the face by a fully bonded N, O or S. Scissions at that atom weren't searched, so the layer may go far sooner than this."]}}}, "HfO₂": {"form": "a layer of SiC₅H₁₃O₂ from Si(nPr)(OMe)₃, held by Si–O bonds, in place of some of the face's H (Si(nPr)(OMe)₃ + H* → SiC₅H₁₃O₂* + CH₄O)", "molecules_in_the_cell": 3, "molecules_per_nm2": 2.5, "height_Å": 4.5, "bonds_to_the_face": {"Si–O": {"for_each_molecule": 1.0, "mean_Å": 1.61}, "O–Hf": {"for_each_molecule": 0.7, "mean_Å": 2.52}}, "hydrogen_bonds": {"the face's O–H to its O": {"for_each_molecule": 0.7, "mean_Å": 1.82}}, "share_of_the_face_hidden_from_above": 0.96, "widest_opening_from_above_Å": 1.4, "widest_opening_with_one_missing_Å": 4.1, "face's_protons_left_in_the_cell": {"O–H": 5}, "energy_of_adding_the_first_eV": {"r²SCAN+rVV10": -1.0, "rev-vdW-DF2": -0.85, "optB88-vdW": -1.1, "HSE06-D3(BJ)": -1.19, "ωB97M-V": -1.07, "spread": "0.34 eV (34%)"}, "loss_by_heat": {"equation": "C₅H₁₃O₃Si* + H* → C₅H₁₄O₃Si", "doubts": ["Some of these results are doubtful; see the notes after them."], "top_eV": {"r²SCAN+rVV10": 1.17, "rev-vdW-DF2": 1.03, "optB88-vdW": 1.1, "HSE06-D3(BJ)": 1.13, "ωB97M-V": 1.3, "spread": "0.27 eV (23%)"}, "note": "In r²SCAN+rVV10 its top is crossed far faster than this, and the rate is set by the escape of what leaves.", "reaction_energy_with_the_by_product_adsorbed_eV": {"r²SCAN+rVV10": 1.12, "rev-vdW-DF2": 0.99, "optB88-vdW": 1.06, "HSE06-D3(BJ)": 1.07, "ωB97M-V": 1.21, "spread": "0.22 eV (20%)"}, "reaction_energy_with_the_by_product_in_the_gas_eV": {"r²SCAN+rVV10": 2.25, "rev-vdW-DF2": 1.91, "optB88-vdW": 2.3, "HSE06-D3(BJ)": 2.2, "ωB97M-V": 2.36, "spread": "0.45 eV (20%)"}, "vibrations": "calculated", "log10_rate_per_molecule_per_second": {"r²SCAN+rVV10": [-3.9, 1.1, 4.4], "rev-vdW-DF2": [0.2, 4.3, 6.5], "optB88-vdW": [-4.5, 0.5, 3.9], "HSE06-D3(BJ)": [-3.2, 1.6, 4.8], "ωB97M-V": [-5.2, 0.0, 3.4], "spread": [5.4, 4.3, 3.1]}, "notes_on_the_results": {"doubts": ["A stretch of its way has no located saddle, and a higher one may lie there.", "The layer is crowded, in that its weakest molecule gains 0.5 eV less than a lone one in r²SCAN+rVV10. Any one molecule's loss can relieve that, so a fast loss may only thin the layer."]}}, "loss_by_H₂": {"equation": "C₅H₁₃O₃Si* + H₂ → C₅H₁₄O₃Si + H*", "doubts": ["Its top is the highest structure on the lowest way through all that DFT's search calculated, and may be no true saddle.", "Some of these results are doubtful; see the notes after them."], "top_eV": {"r²SCAN+rVV10": 1.56, "rev-vdW-DF2": 1.57, "optB88-vdW": 1.64, "HSE06-D3(BJ)": 1.5, "ωB97M-V": 1.67, "spread": "0.17 eV (11%)"}, "note": "In r²SCAN+rVV10 its top is crossed far faster than this, and the rate is set by the escape of what leaves.", "reaction_energy_with_the_by_product_adsorbed_eV": {"r²SCAN+rVV10": 1.54, "rev-vdW-DF2": 1.54, "optB88-vdW": 1.62, "HSE06-D3(BJ)": 1.46, "ωB97M-V": 1.64, "spread": "0.18 eV (12%)"}, "reaction_energy_with_the_by_product_in_the_gas_eV": {"r²SCAN+rVV10": 2.75, "rev-vdW-DF2": 2.48, "optB88-vdW": 2.9, "HSE06-D3(BJ)": 2.59, "ωB97M-V": 2.76, "spread": "0.42 eV (15%)"}, "vibrations": "calculated and estimated", "log10_rate_per_molecule_per_second": {"r²SCAN+rVV10": [-20.6, -14.3, -10.2], "rev-vdW-DF2": [-17.4, -12.3, -9.6], "optB88-vdW": [-22.4, -15.7, -11.3], "HSE06-D3(BJ)": [-18.7, -12.8, -9.2], "ωB97M-V": [-20.7, -14.5, -10.6], "spread": [5.0, 3.4, 2.1]}, "notes_on_the_results": {"doubts": ["An approximate top stands in for its transition state, so its rate is rough.", "Its top has no imaginary vibration among the atoms that were moved, so it's very flat, or needs more of the face to move.", "The layer is crowded, in that its weakest molecule gains 0.5 eV less than a lone one in r²SCAN+rVV10. Any one molecule's loss can relieve that, so a fast loss may only thin the layer."]}}}}, "precursor_on_a_full_layer": {"Ru(0001)": {"note": "These take the layer as given, though r²SCAN+rVV10 doesn't show it to stay at 250 or 350 °C.", "whole_molecule": {"held_by": "no bond or hydrogen bond, going by distances", "shortest_distances_Å": {"its O to an inhibitor's H": 2.47}, "height_of_its_Ru_above_the_undisturbed_layer's_highest_heavy_atom_Å": 1.6, "bader_charge_of_the_bound_molecule_e": -0.02, "binding_energy_eV": {"r²SCAN+rVV10": -0.55, "rev-vdW-DF2": -0.41, "optB88-vdW": -0.65, "spread": "0.24 eV (44%)"}, "vibrations": "estimated", "desorption": {"log10_rate_constant_per_second": {"r²SCAN+rVV10": [12.3, "at once", "at once"], "rev-vdW-DF2": ["at once", "at once", "at once"], "optB88-vdW": [11.1, 12.4, "at once"]}}}, "fastest_reaction_by_r²SCAN+rVV10_at_250_C": {"equation": "Ru(tmm)(CO)₃ → C₇H₅O₃Ru* + H*, by C–H scission", "doubts": ["Some of these results are doubtful; see the notes after them."], "sort": "scission of one of its C–H bonds", "lengths_at_its_top_Å": {"C–H, parting": 1.68}, "barrier_eV": {"r²SCAN+rVV10": 0.69, "rev-vdW-DF2": 0.84, "optB88-vdW": 0.92, "spread": "0.23 eV (33%)"}, "reaction_energy_eV": {"r²SCAN+rVV10": -0.56, "rev-vdW-DF2": -0.14, "optB88-vdW": -0.25, "spread": "0.42 eV (75%)"}, "vibrations": "estimated", "log10_prefactor_per_second_at_250_C": 11.7, "notes_on_the_results": {"doubts": ["By r²SCAN+rVV10 at 250 °C its H could return within a second, so its rate holds only if that H is carried off.", "Its saddle wasn't followed down to the reactants and the products.", "The search moved inhibitors by up to 2.9 Å across the face, and the energies include that. No barrier to those moves was calculated, so the layer may block more than this shows."]}}, "log10_rate_of_the_fastest_reaction_per_site_per_second": {"r²SCAN+rVV10": [-2.0, -2.0, -2.0], "rev-vdW-DF2": [-5.4, -4.8, -4.3], "optB88-vdW": [-3.6, -3.3, -3.0], "spread": [3.4, 2.8, 2.3]}, "other_reactions": [{"equation": "[C₆H₁₅O₃Si]* + Ru(tmm)(CO)₃ → [C₆H₁₅O₃Si]Ru(tmm)(CO)₂* + CO, where the inhibitor's group is in square brackets", "doubts": ["Some of these results are doubtful; see the notes after them."], "r²SCAN+rVV10": {"reaction_energy_with_the_by_product_in_the_gas_eV": 1.16}, "notes_on_the_results": {"doubts": ["Its saddle wasn't followed down to the reactants and the products."]}}]}, "HfO₂": {"note": "These take the layer as given, though r²SCAN+rVV10 doesn't show it to stay at 250 or 350 °C.", "cell": "1.19 nm², with 165 atoms in the slab and its layer, 1×1 k-points and a cutoff of 540 eV", "whole_molecule": {"held_by": "no bond or hydrogen bond, going by distances", "shortest_distances_Å": {"its H to an inhibitor's O": 2.36}, "height_of_its_Ru_above_the_undisturbed_layer's_highest_heavy_atom_Å": 1.5, "bader_charge_of_the_bound_molecule_e": -0.01, "binding_energy_eV": {"r²SCAN+rVV10": -0.54, "rev-vdW-DF2": -0.43, "optB88-vdW": -0.67, "HSE06-D3(BJ)": -0.51, "ωB97M-V": -0.59, "spread": "0.24 eV (44%)"}, "vibrations": "estimated", "desorption": {"log10_rate_constant_per_second": {"r²SCAN+rVV10": [12.4, "at once", "at once"], "rev-vdW-DF2": ["at once", "at once", "at once"], "optB88-vdW": [10.9, 12.2, 13.0], "HSE06-D3(BJ)": [12.8, "at once", "at once"], "ωB97M-V": [11.9, 13.0, "at once"]}}}, "fastest_reaction_by_r²SCAN+rVV10_at_250_C": {"equation": "[C₅H₁₃O₂Si]* + Ru(tmm)(CO)₃ → [C₅H₁₃O₂Si]Ru(tmm)(CO)₂* + CO, where the inhibitor's group is in square brackets", "doubts": ["Its by-product was started where a simple model of dispersion holds it well, so it may bind more strongly elsewhere on the surface."], "sort": "an attack at a lone pair of the inhibitor's O", "lengths_at_its_top_Å": {"Ru–C, parting": 2.77, "Ru–O, forming": 2.74}, "barrier_eV": {"r²SCAN+rVV10": 1.86, "rev-vdW-DF2": 1.85, "optB88-vdW": 1.74, "HSE06-D3(BJ)": 1.89, "ωB97M-V": 1.67, "spread": "0.22 eV (12%)"}, "reaction_energy_with_the_by_product_in_the_gas_eV": {"r²SCAN+rVV10": 1.2, "rev-vdW-DF2": 1.3, "optB88-vdW": 1.01, "HSE06-D3(BJ)": 1.19, "ωB97M-V": 0.82, "spread": "0.48 eV (40%)"}, "desorption_barrier_of_the_by_product_eV": {"r²SCAN+rVV10": 0.19, "rev-vdW-DF2": 0.18, "optB88-vdW": 0.26, "HSE06-D3(BJ)": 0.2, "ωB97M-V": 0.2, "spread": "0.08 eV (42%)"}, "vibrations": "estimated", "log10_prefactor_per_second_at_250_C": 13.1}, "log10_rate_of_the_fastest_reaction_per_site_per_second": {"r²SCAN+rVV10": [-16.8, -13.7, -11.6], "rev-vdW-DF2": [-18.0, -14.7, -12.4], "optB88-vdW": [-13.8, -11.3, -9.5], "HSE06-D3(BJ)": [-17.5, -14.2, -12.0], "ωB97M-V": [-14.0, -11.4, -9.7], "spread": [4.2, 3.4, 2.9]}}}, "precursor_on_a_layer_with_one_molecule_missing": {"Ru(0001)": {"note": "These take the layer as given, though r²SCAN+rVV10 doesn't show it to stay at 250 or 350 °C.", "not_searched": ["No further reaction was searched, since in the learned potential the precursor reacts freely with the face itself."], "whole_molecule": {"held_by": "bonding of its C to the face's Ru", "shortest_distances_Å": {"its C to the face's Ru": 2.32}, "height_of_its_Ru_above_the_undisturbed_layer's_highest_heavy_atom_Å": -1.1, "bader_charge_of_the_bound_molecule_e": -0.32, "binding_energy_eV": {"r²SCAN+rVV10": -1.09, "rev-vdW-DF2": -0.81, "optB88-vdW": -0.91, "spread": "0.28 eV (26%)"}, "vibrations": "estimated", "desorption": {"log10_prefactor_per_second_at_250_C": 17.6, "log10_rate_constant_per_second": {"r²SCAN+rVV10": [4.9, 7.3, 9.0], "rev-vdW-DF2": [8.1, 10.0, 11.2], "optB88-vdW": [6.9, 9.0, 10.4], "spread": [3.2, 2.7, 2.2]}}}, "fastest_reaction_by_r²SCAN+rVV10_at_250_C": {"equation": "Ru(tmm)(CO)₃ → Ru(tmm)(CO)₂* + CO*", "doubts": ["Some of these results are doubtful; see the notes after them."], "sort": "scission of its Ru–CO bond", "lengths_at_its_top_Å": {"Ru–C, parting": 2.12}, "barrier_eV": "Its top lies below the bound state that is given.", "top_eV": {"r²SCAN+rVV10": -4.03, "rev-vdW-DF2": -3.37, "optB88-vdW": -3.31, "spread": "0.72 eV (18%)"}, "reaction_energy_eV": {"r²SCAN+rVV10": -4.15, "rev-vdW-DF2": -3.49, "optB88-vdW": -3.43, "spread": "0.72 eV (17%)"}, "vibrations": "estimated", "notes_on_the_results": {"doubts": ["Other bonds changed too, or an inhibitor was pushed up, and the energies include that."]}}, "log10_rate_of_the_fastest_reaction_per_site_per_second": {"r²SCAN+rVV10": [4.2, 4.2, 4.1], "rev-vdW-DF2": [4.2, 4.2, 4.1], "optB88-vdW": [4.2, 4.2, 4.1], "spread": [0.0, 0.0, 0.0]}, "other_reactions": [{"equation": "Ru(tmm)(CO)₃ → its products* (Ru–C parted)", "doubts": ["Some of these results are doubtful; see the notes after them."], "r²SCAN+rVV10": {"reaction_energy_eV": -4.3}, "notes_on_the_results": {"doubts": ["No barrier was found.", "That nothing hinders its way from the gas is the learned potential's finding alone."]}}]}, "HfO₂": {"note": "These take the layer as given, though r²SCAN+rVV10 doesn't show it to stay at 250 or 350 °C.", "cell": "1.19 nm², with 145 atoms in the slab and its layer, 1×1 k-points and a cutoff of 540 eV", "whole_molecule": {"held_by": "no bond or hydrogen bond, going by distances", "shortest_distances_Å": {"its H to the face's Hf": 3.25}, "height_of_its_Ru_above_the_undisturbed_layer's_highest_heavy_atom_Å": 0.1, "bader_charge_of_the_bound_molecule_e": -0.02, "binding_energy_eV": {"r²SCAN+rVV10": -0.7, "rev-vdW-DF2": -0.61, "optB88-vdW": -0.9, "HSE06-D3(BJ)": -0.75, "ωB97M-V": -0.73, "spread": "0.29 eV (41%)"}, "vibrations": "estimated", "desorption": {"log10_prefactor_per_second_at_250_C": 17.6, "log10_rate_constant_per_second": {"r²SCAN+rVV10": [10.5, 11.9, 12.8], "rev-vdW-DF2": [11.7, 12.8, "at once"], "optB88-vdW": [8.1, 9.9, 11.1], "HSE06-D3(BJ)": [9.9, 11.4, 12.4], "ωB97M-V": [10.2, 11.6, 12.5], "spread": [3.6, 2.9, null]}}}, "fastest_reaction_by_r²SCAN+rVV10_at_250_C": {"equation": "O–H* + Ru(tmm)(CO)₃ → O–Ru(CO)₃(tmm·H)*, where the product has changes beyond this equation (1 C–O bond formed with the face's O)", "doubts": ["Some of these results are doubtful; see the notes after them."], "sort": "addition of the face's O–H to its tmm ligand and its Ru", "lengths_at_its_top_Å": {"O–H, parting": 1.26, "H–C, forming": 1.35, "Ru–O, forming": 2.09}, "barrier_eV": {"r²SCAN+rVV10": 1.51, "rev-vdW-DF2": 1.55, "optB88-vdW": 1.44, "HSE06-D3(BJ)": 1.76, "ωB97M-V": 1.78, "spread": "0.34 eV (23%)"}, "top_eV": {"r²SCAN+rVV10": 0.81, "rev-vdW-DF2": 0.94, "optB88-vdW": 0.54, "HSE06-D3(BJ)": 1.01, "ωB97M-V": 1.05, "spread": "0.51 eV (63%)"}, "reaction_energy_eV": {"r²SCAN+rVV10": -0.9, "rev-vdW-DF2": -0.69, "optB88-vdW": -1.06, "HSE06-D3(BJ)": -0.89, "ωB97M-V": -0.79, "spread": "0.37 eV (41%)"}, "vibrations": "calculated and estimated", "log10_prefactor_per_second_at_250_C": 11.9, "notes_on_the_results": {"doubts": ["Other bonds changed too, or an inhibitor was pushed up, and the energies include that."]}}, "log10_rate_of_the_fastest_reaction_per_site_per_second": {"r²SCAN+rVV10": [-10.7, -9.0, -8.0], "rev-vdW-DF2": [-12.4, -10.3, -9.5], "optB88-vdW": [-7.5, -6.4, -6.4], "HSE06-D3(BJ)": [-13.1, -10.9, -9.4], "ωB97M-V": [-12.5, -10.3, -8.7], "spread": [5.6, 4.5, 3.1]}, "other_reactions": [{"equation": "Ru(tmm)(CO)₃ → Ru(tmm)(CO)₂* + CO", "r²SCAN+rVV10": {"reaction_energy_with_the_by_product_in_the_gas_eV": 1.24}}, {"equation": "[C₅H₁₃O₂Si]* + Ru(tmm)(CO)₃ → [C₅H₁₃O₂Si]Ru(tmm)(CO)₂* + CO, where the inhibitor's group is in square brackets", "doubts": ["Some of these results are doubtful; see the notes after them."], "r²SCAN+rVV10": {"reaction_energy_with_the_by_product_in_the_gas_eV": 0.87}, "notes_on_the_results": {"doubts": ["Its saddle wasn't followed down to the reactants and the products."]}}]}}, "comparison": {"about": "These are calculated steps on ideal slabs, and no forecast of whether or where a film grows, even where the methods agree. A rule that we built on such steps called 22 of 50 published cases of selective deposition rightly (44%), where always saying “no selectivity” gets 25. What follows comes from the same states as the rates above. The precursor's uptake is how often an empty site gains it for at least a second. Where the bound molecule stays that long, every collision is assumed to count, less any that a calculated saddle before that state turns back. Otherwise it's the collisions times the chance of its likeliest reaction that leaves its central atom there. It has a range where a product can fall back or carry that atom off, or where the whole molecule, if it ignored its neighbours, would fill most sites but leaves within a second, as the further step that uses that state up takes a second or no time. Where r²SCAN+rVV10 has a by-product leave within that second, its calculated exit is the further step, and gives no range. By our own criterion the inhibitor stays where a lone molecule takes the layer's form within 100 s at 100 Pa, and then can't return to the gas within a second. A form that loses an H to a metal, or an acidic one to a bare metallic nitride's N or a metal's adsorbed O (whose hop to the metal is assumed), stays instead unless it's over 0.2 eV uphill in free energy, with that H adsorbed or gone as H₂ at 0.1 Pa, and always where we lack the H's energy. The layer is then taken to be complete, unless heat removes one of its molecules, or takes one over the top of a scission on a metal (other than a β hydrogen's), within a second, which may only thin it, and the precursor then has no rate. Nor has it where a form that wouldn't last crosses such a top, or loses one of two fragments other than H, sooner than it returns to the gas. Otherwise, where no form stays the surface is taken to be clean, though a few molecules may still break there, and where only another form does, whose layer wasn't calculated, the precursor has no rate. A layer is full by our own cut-off on what a further molecule gains, and a missing molecule's site is as it was before the inhibitor came. Further bonds, cross-links and reactions of a molecule's leftover ligands are left out, and only a few sorts of loss were searched. A form that has given off a by-product is assumed not to return, though on a hydroxylated oxide it might, by taking a neighbouring OH's proton.", "the_inhibitor's_fate": {"Ru(0001)": {"note": "These leave out a possible way of decomposing, which wasn't searched.", "r²SCAN+rVV10": ["stays but loses a further H", "thins or decomposes", "thins or decomposes"], "rev-vdW-DF2": ["thins or decomposes", "thins or decomposes", "thins or decomposes"], "optB88-vdW": ["stays but loses a further H", "thins or decomposes", "thins or decomposes"]}, "HfO₂": {"r²SCAN+rVV10": ["stays", "thins or decomposes", "thins or decomposes"], "rev-vdW-DF2": ["thins or decomposes", "thins or decomposes", "thins or decomposes"], "optB88-vdW": ["stays", "thins or decomposes", "thins or decomposes"], "HSE06-D3(BJ)": ["stays", "thins or decomposes", "thins or decomposes"], "ωB97M-V": ["stays", "stays", "thins or decomposes"]}}, "log10_of_the_precursor's_uptake_on_Ru(0001)_over_that_on_HfO₂": {"without the inhibitor": {"r²SCAN+rVV10": ["10.0 to 11.7", "9.2 to 12.1", "8.6 to 10.8"], "rev-vdW-DF2": ["12.8 to 15.3", "11.4 to 13.8", "10.5 to 12.3"], "optB88-vdW": ["9.5 to 11.4", "8.8 to 10.8", "8.3 to 9.8"], "spread": [3.9, 3.0, 2.5]}}, "at_250_C": {"the inhibitor": "By r²SCAN+rVV10, on Ru(0001) the inhibitor thins or decomposes, and on HfO₂ it thins or decomposes. On Ru(0001) heat removes a better-held molecule of the layer in about 10^-1 s (C₆H₁₅O₃Si* → C₆H₁₄O₃Si + H*, +2.1 eV), which may only thin it, as it's crowded. What that leaves can differ from the calculated gap. On HfO₂ heat removes a better-held molecule of the layer in very roughly 10^-1 s (C₅H₁₃O₃Si* + H* → C₅H₁₄O₃Si, +2.2 eV), which may only thin it, as it's crowded. What that leaves can differ from the calculated gap. By ωB97M-V, on HfO₂ it stays.", "without the inhibitor": "By r²SCAN+rVV10, on Ru(0001) the precursor binds by 4.2 eV and stays, and is assumed to be taken up at every collision, which is an upper limit, as any barrier on its way in is left out. On Ru(0001) its bound state already has a bond far longer than in the gas, and so is partly reacted. On HfO₂ the precursor is taken up by reacting (Ru(tmm)(CO)₃ → Ru(tmm)(CO)₂* + CO), at about 10^-8 s⁻¹, or at about 10^-5 s⁻¹ if the product of another path (O–H* + Ru(tmm)(CO)₃ → O–Ru(CO)₃(tmm·H)*), which can fall back, is used up at once. Its calculated uptake is at least tenfold faster on Ru(0001) by all 3 methods."}}}